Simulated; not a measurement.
{"formula": "V6Ga2N", "space_group": "I4/mmm", "property": "magnetic moments under pressure", "method": {"name": "r²SCAN, from cells of slightly less and more volume with the shape and atoms relaxed, at 0 K", "program": "dft", "known_error": "In our tests of r²SCAN on three strongly magnetic metals, the net moment's fall with pressure was within 12% of the measured one in two of them, but three times too small in YFe₂, and in 29 crystals whose d ln m/d ln V was 1 or more, another meta-GGA found no magnetic order in half, and typically differed by a factor of two in the rest."}, "notes": ["The remaining notes are on the crystal's structure and ground state.", "r²SCAN can give a metal moments that are too large, or that the real one lacks, and can choose the wrong order."], "values": {"log_moment_slope_with_log_volume": 4.44, "hydrostatic_bulk_modulus_GPa": 176}, "structure": {"cell": {"a": 5.797, "c": 6.813}, "sites": [["V", "4e", 0, 0, 0.2848], ["V", "8h", 0.2485, 0.2485, 0], ["Ga", "4d", 0, 0.5, 0.25], ["N", "2a", 0, 0, 0]], "relaxed_in": "r²SCAN", "starting_structure": "a calculated one, made by putting other elements into a structure from the Materials Project or the Crystallography Open Database and relaxing it with the learned potential PET-OMat"}, "ground_state": {"method": "r²SCAN", "program": "dft", "energy_above_hull_meV_per_atom": 12, "magnetic_order": "antiferromagnetic"}, "notes_on_the_results": {"notes": ["With 2% less and more volume (steps of 0.02 in ln V), and the shape and atoms relaxed, in the same magnetic order, the pressure changes by +3.69 and −3.34 GPa, which is a bulk modulus of 176 GPa. Each 1% of volume changes a by 0.36% and c by 0.29%.", "The integral of the spin density's size, which is 0.60 μB per atom, changes by −8.80% when squeezed and by +8.98% when stretched, so d ln m/d ln V is 4.44."]}, "run_times": {"this_property": ["r²SCAN relaxation in a fixed cell, 5 runs (18 atoms, 360 k-points, spin-polarised): from 32 s (3 steps) to 56 s (4 steps) on 16 vCPUs (AMD EPYC), summing to 3.3 min."]}}